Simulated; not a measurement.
{"formula": "GeSb4Se4", "space_group": "P-3m1", "property": "electric field gradients and quadrupole couplings", "method": {"name": "r²SCAN+rVV10", "program": "dft", "known_error": "These runs use's own PAW data, which differ from the ground state's."}, "notes": ["The gradients are for atoms at rest. Vzz is the tensor's principal value of largest size. A coupling is the size of eQVzz/h, for the isotope's tabulated quadrupole moment Q (Stone, IAEA, INDC(NDS)-0833, 2021). A site's number counts its element's sites in the structure's order.", "Spin–orbit coupling is left out, which can move the gradients at and beside Sb. In our tests it moved some heavy elements' by next to nothing, and Bi's in Bi₂Se₃ by over half.", "The remaining notes are on the crystal's structure and ground state.", "The ground state's two gaps alone don't show whether spin–orbit coupling has inverted the bands."], "caution": "Some of these results are doubtful; see the notes after them.", "values": {"sites": {"Ge": {"Vzz_1e21_V_per_m2": null}, "Sb1": {"Vzz_1e21_V_per_m2": -2.19, "asymmetry": 0.0, "Vzz_axis": "along c", "isotope": "121Sb", "quadrupole_coupling_size_MHz": 28.8, "highest_NQR_line_MHz": 8.64}, "Sb2": {"Vzz_1e21_V_per_m2": -6.06, "asymmetry": 0.0, "Vzz_axis": "along c", "isotope": "121Sb", "quadrupole_coupling_size_MHz": 79.6, "highest_NQR_line_MHz": 23.9}, "Se1": {"Vzz_1e21_V_per_m2": -3.13, "asymmetry": 0.0}, "Se2": {"Vzz_1e21_V_per_m2": 2.76, "asymmetry": 0.0}}}, "structure": {"cell": {"a": 4.074, "c": 17.023}, "sites": [["Ge", "1a", 0, 0, 0], ["Sb", "2d", "1/3", "2/3", 0.2009], ["Sb", "2d", "1/3", "2/3", 0.5474], ["Se", "2c", 0, 0, 0.2906], ["Se", "2d", "1/3", "2/3", 0.9084]], "relaxed_in": "r²SCAN+rVV10", "starting_structure": "a calculated one, made by putting other elements into a structure from the Materials Project or the Crystallography Open Database and relaxing it with the learned potential PET-OMat"}, "ground_state": {"method": "r²SCAN+rVV10", "program": "dft", "energy_above_hull_meV_per_atom": 36, "magnetic_order": "none"}, "notes_on_the_results": {"notes": ["In 10²¹ V/m², Vzz comes out as −0.05 (asymmetry 0.00) at Ge. That isn't given as a value, since it changes much with the k-points.", "By Löwdin's projections in the DFT code, Sb1's p orbital along the axis of Vzz holds 0.84 electrons, and the two across it 0.83 each on average; Sb2's p orbital along the axis of Vzz holds 1.12 electrons, and the two across it 1.01 each on average. These counts move charge from anions to cations, so they compare only between sites with like neighbours, and to about 0.03 electron. In our tests an imbalance of under 0.2 electron followed the gradient poorly.", "At Se1 and Se2, a coarser mesh of k-points may change the gradient by up to a quarter, or by 0.04 × 10²¹ V/m² where it is small.", "The remaining notes are on the crystal's structure and ground state.", "The ground state's bands, in r²SCAN+rVV10, touch or overlap only slightly, and that functional can close a real gap."]}, "run_times": {"this_property": ["r²SCAN+rVV10 single point with electric field gradients (9 atoms, 1,764 k-points): 80 s on 4 vCPUs (Intel Xeon).", "r²SCAN+rVV10 single point with electric field gradients on a coarser k-mesh as a check (9 atoms, 972 k-points): 32 s on 4 vCPUs (Intel Xeon).", "r²SCAN+rVV10 single point (9 atoms, 441 k-points): 9 s on 16 vCPUs (AMD EPYC).", "Together these used 9.9 vCPU-minutes."]}}